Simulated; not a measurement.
{"formula": "Na2ZnSn2S6", "space_group": "Fdd2", "property": "relaxed structure and ground state", "method": {"name": "r²SCAN", "program": "VASP 6.6.1", "in_general": "The crystal is relaxed with density functional theory in VASP, a plane-wave PAW code, using r²SCAN, a meta-GGA functional, with spin. DFT starts from a learned potential's guess (PET-MAD or PET-OMat) where that lies near the starting structure, and from the starting structure too where the guess goes far. A few collinear magnetic orders are tried wherever a moment survives, and the relaxation keeps the starting symmetry unless such an order lowers it. All this is at 0 K, for perfectly ordered crystals, without zero-point energy, spin–orbit coupling, a Hubbard U or long-range dispersion forces. VASP gives the energies, forces and stresses, and our own optimiser moves the atoms and the cell, with the stress corrected for the finite cutoff."}, "values": {"volume_Å3_per_atom": 25.81, "density_g_per_cm3": 3.16, "formation_energy_eV_per_atom": -0.857, "cohesive_energy_eV_per_atom": 3.37, "band_gap_eV": 2.19, "least_direct_gap_eV": 2.19, "magnetic_order": "none"}, "structure": {"cell": {"a": 13.071, "b": 23.711, "c": 7.329}, "sites": [["Na", "16b", 0.0787, 0.2012, 0], ["Zn", "8a", 0, 0, 0.2405], ["Sn", "16b", 0.1222, 0.1116, 0.5136], ["S", "16b", 0.0396, 0.4219, 0.558], ["S", "16b", 0.0558, 0.3643, 0.0726], ["S", "16b", 0.1049, 0.2662, 0.6734]], "relaxed_in": "r²SCAN", "starting_structure": "a measured one from the Crystallography Open Database", "before_relaxation": {"space_group": "Fdd2", "cell": {"a": 12.951, "b": 23.58, "c": 7.285}, "sites": [["Na", "16b", 0.0803, 0.2028, 0], ["Zn", "8a", 0, 0, 0.2381], ["Sn", "16b", 0.1234, 0.1115, 0.511], ["S", "16b", 0.0374, 0.4209, 0.5546], ["S", "16b", 0.0545, 0.364, 0.0696], ["S", "16b", 0.1035, 0.266, 0.6728]]}}, "measured": ["Measured at an unlisted temperature: a = 12.951 Å, b = 23.580 Å and c = 7.285 Å (Yohannan and Vidyasagar, Journal of Solid State Chemistry, 2016; COD 1561496). The relaxed volume is 2.1% larger. In the measured cell, the relaxed fractional coordinates put every atom within 0.05 Å of its measured place."], "notes_on_the_results": {"notes": ["Relaxed Na₂ZnSn₂S₆: space group Fdd2, 22 atoms in the primitive cell, 25.81 Å³ per atom, 3.16 g/cm³", "Neighbours: Na has 5 S (4 at 2.82 to 2.92 and 1 at 3.33 Å) [2 more S at 3.91 Å]. Zn has 4 S (2 at 2.34 and 2 at 2.35 Å) [ZnS₄ tetrahedron]. Sn has 4 S at 2.37 to 2.45 Å [SnS₄ tetrahedron, angles 101 to 116°]. S1 has 1 Zn at 2.34 Å, 1 Sn at 2.38 Å (Zn–S–Sn 103°) and 2 Na at 2.92 and 3.33 Å. S2 has 2 Sn at 2.43 and 2.45 Å (102° apart) and 1 Na at 2.87 Å. S3 has 1 Zn at 2.35 Å, 1 Sn at 2.37 Å (Zn–S–Sn 102°) and 2 Na at 2.82 and 2.87 Å. The shortest Na–Sn distance is 3.64 Å, Zn–Sn 3.68 Å and Sn–Sn 3.80 Å.", "Formation energy: −0.857 eV per atom, from bcc Na (space group Im-3m), hcp Zn (space group P6_3/mmc), grey Sn (space group Fd-3m) and orthorhombic S₈ (space group Fddd).", "Magnetism: no moments survive from a start with parallel spins.", "Band gap (r²SCAN): 2.19 eV, direct, at Γ."]}, "run_times": {"this_calculation": ["VASP, r²SCAN single point (22 atoms, 12 k-points, spin-polarised, light settings): 13 min on 4 vCPUs (AMD EPYC).", "VASP, r²SCAN single point (22 atoms, 48 k-points): 7.4 min on 16 vCPUs (Intel Xeon).", "The learned potential PET-OMat, finite-difference Hessian to precondition DFT's relaxation (22 atoms): 12 s on 4 vCPUs (AMD EPYC).", "VASP, r²SCAN relaxation (22 atoms, 12 k-points, 3 steps): 9.2 min on 16 vCPUs (AMD EPYC).", "VASP, r²SCAN single point with band energies (22 atoms, 20 k-points, bands at 42 k-points): 20 min on 16 vCPUs (AMD EPYC).", "Together these used 11 vCPU-hours."]}}